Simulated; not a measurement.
{"formula": "RbAg2ThCl8", "space_group": "P-1", "property": "band gap", "method": {"name": "HSE06, without phonons or spin–orbit coupling, but for the values that name the coupling", "program": "dft", "known_error": "We have no test on such magnets, and in our tests on 44 magnetic insulators of 3d metals HSE06 missed the measured gap by 0.7 eV on average."}, "notes": ["Whether the gap is direct is judged in the zone of the magnetic cell, which is twice as large as the crystal's primitive cell and folds its bands.", "That is with the moments along c, and is only an estimate, since a magnet's band edges may be other states in the two methods.", "The remaining notes are on the crystal's structure and ground state.", "r²SCAN+rVV10 can choose the wrong magnetic order, or give one to a crystal that really has none."], "structure": {"cell": {"a": 6.403, "b": 6.258, "c": 9.183, "alpha": 99.34, "beta": 108.57, "gamma": 90.71}, "sites": [["Rb", "1a", 0, 0, 0], ["Ag", "2i", 0.4755, 0.3899, 0.8044], ["Th", "1b", 0, 0, 0.5], ["Cl", "2i", 0.2117, 0.489, 0.9571], ["Cl", "2i", 0.2387, 0.3724, 0.525], ["Cl", "2i", 0.2347, 0.8192, 0.3244], ["Cl", "2i", 0.3095, 0.9306, 0.7648]], "relaxed_in": "r²SCAN+rVV10", "starting_structure": "a calculated one from the Alexandria database"}, "values": {"band_gap_eV": 0.44, "gap_type": "direct", "least_direct_gap_eV": 0.44, "band_gap_with_spin_orbit_eV": 0.43, "sizes_of_the_largest_moments_within_atomic_spheres_μB": {"Ag": 0.15}}, "ground_state": {"method": "r²SCAN+rVV10", "program": "dft", "energy_above_hull_meV_per_atom": 105, "band_gap_eV": 0.17, "band_gap_with_spin_orbit_eV": 0.16, "magnetic_order": "antiferromagnetic"}, "notes_on_the_results": {"notes": ["The gap with spin–orbit coupling is HSE06's, less the 0.01 eV that the coupling takes from the gap in r²SCAN+rVV10 on this structure.", "The coupling changes the ground state's gap by at most a third, and on average narrows its direct gaps by under a third of the least one, so the bands are taken not to be inverted by it."]}, "run_times": {"this_property": ["HSE06 single point with band energies, 2 runs (24 atoms, 12 k-points, spin-polarised): 1.7 min (bands at 7 k-points) and 1.9 min (bands at 10 k-points) on 32 vCPUs (Intel Xeon).", "PBEsol+U single point (24 atoms, 6 k-points, spin-polarised): 16 s on 4 vCPUs (Intel Xeon).", "HSE06 single point (24 atoms, 12 k-points, spin-polarised): 53 s on 32 vCPUs (Intel Xeon).", "Together these used 2.4 vCPU-hours."]}}